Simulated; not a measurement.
{"formula": "CaPdSn4", "space_group": "Cmmm", "property": "optical response and colour of a metal", "method": {"name": "r²SCAN", "program": "dft", "known_error": "In our tests on 21 metals, its reflectance near 633 nm missed the measured one by 4 percentage points in the median, but by 19 to 28 in copper, TiN and AuAl₂, and in an earlier test by 38 in VN."}, "notes": ["The spectrum is that of independent particles, without local fields or spin–orbit coupling. The free electrons' damping isn't calculated, but taken as 0.1 eV. The transitions between bands are smeared by 0.1 eV, and their lifetimes, which would smooth peaks and dips, are left out.", "A reflectance is a flat surface's at normal incidence, and the colour is that of its mirror reflection in daylight. They and ε are means over polarisations. The film is free-standing and has that mean ε, and the sunlight is AM1.5G. The sphere is far smaller than the wavelength, and a value for a range is a mean over photon energy.", "The lowest plasmon is taken as the first energy at which ε₁ rises through zero with an ε₂ under 2, or under 5 if that zero is sharp. The strongest peak of energy loss can lie far higher. Over 8 eV ε₁ often grazes zero, so the plasmon can be many eV wide, and another zero could have counted. Its energy hasn't been tested against measurement.", "The remaining notes are on the crystal's structure and ground state.", "r²SCAN puts grey tin, the reference for Sn, about 0.1 eV per atom too far below white tin, the metal (against the real difference in Mehl et al., arXiv:2010.07168). So a metal's formation energy can be about 0.1 eV too high for each Sn atom, as our fit to measured intermetallics also finds, with a wide scatter. That changes its energy above the hull only where elemental Sn is a competing phase."], "values": {"unscreened_plasma_energy_of_free_electrons_eV": 4.98, "least_unscreened_plasma_energy_over_polarisations_eV": 3.01, "polarisation_of_plasmon_and_onset": "along a", "lowest_plasmon_eV": 12.83, "interband_onset_eV": null, "reflectance_percent": {"450 nm": 58, "550 nm": 68, "633 nm": 69, "650 nm": 70}, "permittivity_at_633_nm": {"ε1": -13, "ε2": 21}, "interband_ε2": {"0.5 eV": 85, "0.75 eV": 46, "1 eV": 40, "1.25 eV": 34, "1.5 eV": 30, "2 eV": 20, "3 eV": 10, "5 eV": 5.6}, "plasmonic_quality_−ε1/ε2_at_633_nm": 0.62, "colour_CIELAB": {"L*": 86, "a*": -2, "b*": 7, "C*": 7}, "sunlight_absorbed_by_an_opaque_piece_percent": 31, "daylight_through_a_10_nm_film_percent": 23, "width_of_hyperbolic_range_eV": 0.0, "absorption_of_a_small_sphere_in_water_um2_per_um3": {"400 to 700 nm": 18, "700 to 1350 nm": 3.6}, "mean_interband_ε2_from_800_to_2500_nm": 42}, "structure": {"cell": {"a": 4.49, "b": 30.028, "c": 4.57}, "sites": [["Ca", "4i", 0, 0.307, 0], ["Pd", "4j", 0, 0.0541, 0.5], ["Sn", "2a", 0, 0, 0], ["Sn", "2c", 0.5, 0, 0.5], ["Sn", "4i", 0, 0.1089, 0], ["Sn", "4j", 0, 0.2189, 0.5], ["Sn", "4j", 0, 0.39, 0.5]], "relaxed_in": "r²SCAN", "starting_structure": "a calculated one from the Alexandria database"}, "ground_state": {"method": "r²SCAN", "program": "dft", "energy_above_hull_meV_per_atom": 98, "magnetic_order": "none"}, "notes_on_the_results": {"notes": ["The free electrons' plasma energy is 4.98 eV (5.8 along a, 3.0 along b and 5.6 along c). The plasmon is given for light polarised along a, where the crystal conducts best. With the transitions between bands, the lowest plasmon lies at 12.83 eV, where that polarisation's ε₁ rises through zero and ε₂, with the free electrons' part, is 0.45.", "For light polarised along a, the ε₂ of the transitions between bands is already over 1 at 0.3 eV, the lowest energy that is looked at, so no onset is given. A clear window, in which it stays under 1 just above the plasmon, is looked for only where the plasmon lies under 5 eV.", "At 633 nm, depending on the polarisation, it reflects 70% along a, 67% along b and 70% along c, a contrast of 3 points.", "The absorption of a small sphere of it in water has no strong, clear peak between 0.5 and 5 eV, but rises to 95 μm² per μm³ by 5 eV. The sphere's plasmon needs ε₁ near −3.5 and a small ε₂.", "From 0.89 eV to 1.42 eV, ε₁ is negative for one polarisation and positive for another. But to count as hyperbolic it has to be larger in size than ε₂ in both, and no such range is 0.05 eV wide. Within that stretch it comes nearest at 1.16 eV, where ε is −26 + 38i along a, 8.4 + 40i along b and −32 + 34i along c."]}, "run_times": {"this_property": ["r²SCAN single point with independent-particle optics (12 atoms, 200 k-points, 191 bands, k·p interpolation between the k-points): 4.8 min on 4 vCPUs (Intel Xeon)."]}}